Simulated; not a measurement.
{"formula": "Cs3NpO4(OH)2·3H2O", "space_group": "C2/c", "property": "surface energy and band edges", "of": {"face": "(1 1 -1)", "termination": "2 H, with O (out of CsO2) at 0.57 Å, H at 2.20 Å, 2 Cs at 2.65 Å, CsO (out of CsO2) at 2.85 Å, O at 3.14 Å, OH at 3.29 Å, O3H at 3.62 Å, H at 3.79 Å, H at 3.96 Å and H at 4.16 Å beneath it as cut"}, "method": {"name": "r²SCAN on a slab, with HSE06 for the band edges that are marked so", "program": "dft", "known_error": "In our tests on ten faces, ionisation energies were on average 0.4 eV off in HSE06 and 0.8 in r²SCAN, and up to 1.1 and 1.7 too low (MgO), and seven faces' affinities 0.3 and 0.4 eV off on average, and up to 0.9 and 1.2; the surface energy is untested."}, "notes": ["The band edges are the crystal's own, and leave out the face's states in the gap.", "The cut isn't flat, but goes round some atoms.", "The slab is bare and stoichiometric. A learned potential (PET-OMat) chose its cut and starting positions, from which r²SCAN relaxed it, with its middle held. A reconstruction may have been missed.", "The remaining notes are on the crystal's structure and ground state.", "Where empty 5f levels set the gap, that in r²SCAN can be far narrower than a hybrid functional's, and we haven't tested it against measurement.", "With spin–orbit coupling a gap in r²SCAN is usually too narrow, so it needn't be nearer the real one than the gap without."], "caution": "Some of these results are doubtful; see the notes after them.", "values": {"surface_energy_J_per_m2": 0.24, "ionisation_energy_eV": 4.6, "electron_affinity_eV": 2.67, "ionisation_energy_hse06_eV": 5.5, "electron_affinity_hse06_eV": 1.67, "gap_at_face_eV": 1.82, "filled_surface_states_above_valence_top_eV": 0.1, "tensile_surface_stress_averaged_over_directions_N_per_m": 0.3, "outer_atoms_move_out_from_slab_middle_A": {"H": {"least": -1.84, "greatest": -0.4}}}, "structure": {"cell": {"a": 12.582, "b": 11.5, "c": 8.035, "beta": 92.24}, "sites": [["Cs", "4e", 0, 0.0633, 0.25], ["Cs", "8f", 0.1993, 0.4089, 0.4539], ["Np", "4c", 0.25, 0.25, 0], ["O", "4e", 0, 0.5193, 0.25], ["O", "8f", 0.0715, 0.1839, 0.5817], ["O", "8f", 0.0784, 0.3436, 0.9929], ["O", "8f", 0.186, 0.1238, 0.8817], ["O", "8f", 0.2215, 0.1797, 0.2037], ["H", "8f", 0.0139, 0.2424, 0.5647], ["H", "8f", 0.0303, 0.4275, 0.838], ["H", "8f", 0.0592, 0.385, 0.0921], ["H", "8f", 0.097, 0.186, 0.6975]], "relaxed_in": "r²SCAN", "starting_structure": "a calculated one from the Materials Project", "slab": {"atoms": 126, "thickness_A": 17.7, "surface_cell": {"a": 8.52, "b": 11.54, "gamma": 87.4}}}, "ground_state": {"method": "r²SCAN", "program": "dft", "energy_above_hull_meV_per_atom": 0, "magnetic_order": "none"}, "notes_on_the_results": {"notes": ["Relaxing moves H atoms by up to 2.9 Å, so the values are of a face that has rearranged, and may no longer end as it was cut.", "The band edges in HSE06 rest on its gap for the crystal, of 3.83 eV. Spin–orbit coupling, which is left out, may narrow this gap, as it does those of UO₃'s forms by 0.4 to 1.0 eV (Wei et al., 2025). Without it, HSE06's gaps for four of those are 0.3 to 1.3 eV wider than the measured ones.", "The cut breaks 14.2 Cs–O (3.06 to 3.33 Å) bonds per nm², besides 4.1 Cs–O (3.62 Å) contacts and 6.1 H···O (1.70 to 2.15 Å) hydrogen bonds, for the two new faces together.", "The values leave out spin–orbit coupling, which takes the crystal's gap from 1.93 to 1.56 eV, and can move both band edges.", "Another cut of this face gives 0.2 J/m²."]}, "run_times": {"this_property": ["The learned potential PET-OMat, first guess at the structure, which DFT may not use (42 atoms): 16 s on 4 vCPUs (AMD EPYC).", "The learned potential PET-OMat, screening and relaxations of candidate slabs, 6 runs: from 2.5 min (at most 128 atoms, 1 face) to 18 min (at most 128 atoms, 13 faces) on 16 vCPUs, summing to 41 min.", "r²SCAN relaxation in a fixed cell, 8 runs (4 k-points, cell with vacuum): from 5.2 min (84 atoms, 9 steps) to 13 min (126 atoms, 8 steps) on 16 vCPUs (AMD EPYC), summing to 76 min.", "r²SCAN single point, 24 runs: from 8 s (42 atoms, 3×3×3 k-mesh) to 80 min (126 atoms, 49 k-points, cell with vacuum) on 16 vCPUs (AMD EPYC), summing to 4.0 h.", "r²SCAN single point (126 atoms, 9 k-points, cell with vacuum): 4.3 min on 32 vCPUs (Intel Xeon).", "r²SCAN single point with band energies, 5 runs: from 12 s (42 atoms, 18 k-points, bands at 1 k-point) to 7.3 min (126 atoms, 6 k-points, bands at 17 k-points, cell with vacuum) on 16 vCPUs (AMD EPYC), summing to 23 min.", "r²SCAN single point with band energies (42 atoms, 16 k-points, bands at 1 k-point): 36 s on 4 vCPUs (AMD EPYC).", "HSE06 single point, 4 runs: from 1.8 min (42 atoms, 16 k-points) to 40 min (84 atoms, 4 k-points, cell with vacuum) on 32 vCPUs (AMD EPYC), summing to 99 min.", "HSE06 single point (84 atoms, 4 k-points, cell with vacuum): 51 min on 16 vCPUs (AMD EPYC).", "Together these used 170 vCPU-hours.", "These runs were for 7 cuts of its faces together."]}}